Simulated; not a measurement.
{"formula": "ScTe", "space_group": "P-6m2", "property": "magnetic ground state among collinear orders", "method": {"name": "r²SCAN+rVV10", "program": "dft", "known_error": "On metals with no moment on V to Ni or in an f shell in our tests, it told rightly whether a magnet has a net moment or is an antiferromagnet in 4 of 7, gave moments to 7 of 18 that have no magnetic order, and made weak magnets' moments several times too large. Its competing phases and elements may have used any of our builds. Put on one zero, their energies agreed within 0.13 meV per atom in nine of ten, but about one magnetic run in fifty ended in another state."}, "notes": ["The moments are spins alone, and a site's is that within a sphere whose radius is about 0.4 of its atom's shortest bond.", "The values with spin–orbit coupling rest on a further run, with no atom moved and the spins started along c. All the others leave it out.", "r²SCAN+rVV10 can give a metal moments that are too large, or that the real one lacks, and can choose the wrong order."], "caution": "Some of these results are doubtful; see the notes after them.", "values": {"magnetic_order": "ferromagnetic", "kind_of_order_is_decided_in_this_method": true, "net_moment_μB_per_formula_unit": 0.86, "magnetisation_T": 0.2, "site_moments_μB": {"Sc": 0.46}, "spin_polarisation_at_fermi_level_percent": -14, "with_spin_orbit": {"sizes_of_spin_moments_μB": {"Sc": 0.46}, "net_spin_moment_μB_per_formula_unit": 0.85}, "without_it_on_the_same_k_points": {"sizes_of_spin_moments_μB": {"Sc": 0.46}, "net_spin_moment_μB_per_formula_unit": 0.85}, "list_of_orders": [{"order": "parallel spins", "energy_meV_per_magnetic_atom": 0}, {"order": "spins opposed in half of the Sc–Sc pairs at 3.82 Å and half at 5.47 Å", "energy_meV_per_magnetic_atom": 15.9}, {"order": "spins opposed in all of the Sc–Sc pairs at 3.82 Å and all at 5.47 Å (0.3 μB on Sc)", "energy_meV_per_magnetic_atom": 36}, {"order": "spins opposed in all of the Sc–Sc pairs at 3.82 Å and 1/3 at 5.47 Å (0.2 μB on Sc)", "energy_meV_per_magnetic_atom": 52}]}, "structure": {"cell": {"a": 3.912, "c": 3.817}, "sites": [["Sc", "1a", 0, 0, 0], ["Te", "1d", "1/3", "2/3", 0.5]], "relaxed_in": "r²SCAN+rVV10", "starting_structure": "a calculated one from the Alexandria database"}, "ground_state": {"method": "r²SCAN+rVV10", "program": "dft", "energy_above_hull_meV_per_atom": 57}, "notes_on_the_results": {"notes": ["By their coarse meshes of k-points, the list's energies can be several meV off.", "The polarisation is averaged over about 0.1 eV, and is negative since it favours the minority spin.", "The crystal lies 57 meV per atom above another structure of this formula, one from the Materials Project in space group P6_3/mmc.", "This is the lowest state found from eight collinear starts. The list's distances and energies, per Sc, are from rougher runs with fewer k-points, on the structure relaxed from parallel spins. With the two compared states relaxed and with the full k-points, the best other state of short period (spins opposed in all of the pairs at 3.82 Å and all at 5.47 Å) lies 35 meV per Sc higher. An order that turns over less often, as with two layers up and two down, or unevenly, as with one spin in four, lies closer to parallel spins, at +16.5 meV per Sc with the full k-points, but isn't counted as the best other state. The list leaves out the state without moments, which lies at +88."]}}